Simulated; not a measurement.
{"formula": "Cs3Ac3ThSe8", "space_group": "R-3m", "property": "Bader charges", "method": {"name": "r²SCAN+rVV10, with Bader's analysis of the density", "program": "our DFT code", "known_error": "In our tests on over 100 crystals, our DFT code's and VASP's mean charges of an element differed by 0.01 e in the median, and by about 0.3 e at most, in perchlorates, where our DFT code's match a calculation with all the electrons."}, "notes": ["Sites are numbered by element in the order of the structure's list, and are given only where an element's atoms differ by 0.05 e or more.", "A Bader charge is not an oxidation state: in a salt it's usually smaller, and in an alloy it also counts how the atoms share the space.", "Our own script averages the atoms' charges, and gives any maximum of the density on a bond between two like atoms of a non-metal or metalloid to those atoms.", "The values leave out spin–orbit coupling.", "The remaining notes are on the crystal's structure and ground state.", "The gap in r²SCAN+rVV10 is typically 20 to 30% too narrow, by our tests."], "values": {"mean_charges_e": {"Cs": 0.8, "Ac": 2.01, "Th": 2.25, "Se": -1.34}, "charges_of_unlike_sites_e": {"Se1": -1.38, "Se2": -1.32}, "mean_basin_volumes_Å3": {"Cs": 40.0, "Ac": 26.4, "Th": 22.4, "Se": 42.6}}, "structure": {"cell": {"a": 9.047, "c": 25.312}, "sites": [["Cs", "9d", 0.5, 0, 0.5], ["Ac", "9e", 0.5, 0, 0], ["Th", "3a", 0, 0, 0], ["Se", "6c", 0, 0, 0.2673], ["Se", "18h", 0.1574, 0.8426, 0.063]], "relaxed_in": "r²SCAN+rVV10", "starting_structure": "a calculated one from the Alexandria database"}, "ground_state": {"method": "r²SCAN+rVV10", "program": "our DFT code", "energy_above_hull_meV_per_atom": 33, "magnetic_order": "none"}, "notes_on_the_results": {"notes": ["The basins leave out 6% of the cell, where the density is under 0.001 electrons per bohr³."]}, "run_times": {"this_property": ["Our DFT code, r²SCAN+rVV10 single point with Bader charges (15 atoms, 4×4×4 k-mesh): 87 s on 4 vCPUs (Intel Xeon)."]}}